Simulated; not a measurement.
{"formula": "CuNiSbS3", "space_group": "P2_12_12_1", "property": "Seebeck coefficient against doping and temperature", "of": {"carriers": "holes"}, "method": {"name": "Boltzmann equation at a constant relaxation time, on r²SCAN's bands with spin–orbit coupling", "program": "The DFT code and BoltzTraP2 26.3.1", "known_error": "In our tests on 18 doped crystals with gaps under 1 eV in r²SCAN, it missed 76 measured coefficients by 24 μV/K in the median, and nine in ten by under 100. Our checks add no k-points between the lines that a note describes, so a value can occasionally be off by several times what they show, above all where many bands cross near an edge, as in a supercell."}, "notes": ["Each mass is that of one parabolic band with as many holes and the same conductivity or Seebeck coefficient. Those are of the holes alone, and count the undoped crystal's own among them.", "The values without an axis are for grains of all orientations side by side.", "While one sign of carrier conducts, the coefficient depends on how the relaxation time changes with energy, and not on its length. The second set of values has scattering in proportion to the density of states, which in doped crystals missed measurements by more, nearly always falling short, and sometimes had the wrong sign.", "The highest power factor is sought among the dopings of 10¹⁷ to 10²¹ per cm³ that give the coefficient the carriers' own sign, and leave the Fermi level within 0.5 eV of the gap.", "Doping only moves the Fermi level in the static crystal's bands, which is crude at 10²¹ per cm³. Phonon drag and polarons are left out, and whether the crystal can be so doped or so heated isn't calculated.", "The remaining notes are on the crystal's structure and ground state.", "r²SCAN puts Cu's and Ag's filled d levels too high, so such a compound's gap is typically 0.6 to 1.1 eV too narrow, and can close."], "caution": "Some of these results are doubtful; see the notes after them.", "values": {"net_doping_per_cm3": [1e+18, 1e+19, 1e+20, 1e+21], "seebeck_coefficient_microvolt_per_K": {"300 K": [591, 395, 211, 86], "600 K": [124, 444, 313, 140], "900 K": [33, 90, 300, 173]}, "seebeck_coefficient_with_scattering_by_density_of_states_microvolt_per_K": {"300 K": [508, 312, 130, 22], "600 K": [-14, 333, 226, 66], "900 K": [-30, 14, 214, 107]}, "seebeck_coefficient_by_axis_microvolt_per_K": {"a": {"300 K": [570, 373, 187, 81], "600 K": [230, 445, 296, 132], "900 K": [122, 170, 306, 164]}, "b": {"300 K": [638, 441, 255, 92], "600 K": [152, 470, 336, 148], "900 K": [78, 134, 320, 180]}, "c": {"300 K": [601, 404, 220, 86], "600 K": [2, 422, 318, 143], "900 K": [-67, -7, 277, 177]}}, "conductivity_over_relaxation_time_1e18_per_ohm_m_s": {"300 K": [0.027, 0.27, 2.6, 18], "600 K": [0.093, 0.21, 1.9, 15], "900 K": [0.77, 0.79, 1.6, 12]}, "conductivity_over_relaxation_time_by_axis_1e18_per_ohm_m_s": {"a": {"300 K": [0.042, 0.42, 3.8, 20], "600 K": [0.11, 0.27, 2.4, 17], "900 K": [0.79, 0.83, 1.9, 14]}, "b": {"300 K": [0.014, 0.15, 1.5, 16], "600 K": [0.067, 0.15, 1.4, 13], "900 K": [0.57, 0.59, 1.2, 9.9]}, "c": {"300 K": [0.025, 0.25, 2.4, 19], "600 K": [0.11, 0.21, 1.8, 15], "900 K": [0.95, 0.94, 1.6, 12]}}, "undoped_seebeck_coefficient_microvolt_per_K": {"300 K": -81, "600 K": 15, "900 K": 27}, "undoped_seebeck_coefficient_with_scattering_by_density_of_states_microvolt_per_K": {"300 K": -408, "600 K": -101, "900 K": -35}, "undoped_seebeck_coefficient_by_axis_microvolt_per_K": {"a": {"300 K": 147, "600 K": 136, "900 K": 116}, "b": {"300 K": -268, "600 K": 43, "900 K": 72}, "c": {"300 K": -226, "600 K": -111, "900 K": -73}}, "undoped_conductivity_over_relaxation_time_1e18_per_ohm_m_s": {"300 K": 0.00026, "600 K": 0.091, "900 K": 0.77}, "undoped_conductivity_over_relaxation_time_by_axis_1e18_per_ohm_m_s": {"a": {"300 K": 0.00033, "600 K": 0.099, "900 K": 0.78}, "b": {"300 K": 0.00018, "600 K": 0.065, "900 K": 0.57}, "c": {"300 K": 0.00028, "600 K": 0.11, "900 K": 0.96}}, "undoped_carriers_of_each_sign_per_cm3": {"300 K": 4400000000000000.0, "600 K": 2.4e+18, "900 K": 2.9e+19}, "fermi_level_below_the_valence_band_top_eV": {"300 K": [-0.11, -0.05, 0.02, 0.13], "600 K": [-0.24, -0.17, -0.05, 0.1], "900 K": [-0.25, -0.23, -0.14, 0.05]}, "conductivity_mass_in_electron_masses": {"300 K": [1.0, 1.0, 1.1, 1.5], "600 K": [1.5, 1.5, 1.5, 1.9], "900 K": [2.0, 2.0, 2.0, 2.4]}, "seebeck_mass_in_electron_masses": {"300 K": [2.1, 2.2, 2.3, 3.0], "600 K": [2.6, 2.6, 2.6, 2.8], "900 K": [2.6, 2.6, 2.6, 2.5]}, "highest_power_factor_over_relaxation_time_1e10_W_per_m_K2_s": {"300 K": 14, "600 K": 30, "900 K": 36}, "doping_at_that_power_factor_per_cm3": {"300 K": 6e+20, "600 K": 7e+20, "900 K": 9e+20}, "seebeck_coefficient_at_that_power_factor_microvolt_per_K": {"300 K": 107, "600 K": 164, "900 K": 182}, "gap_of_these_bands_eV": 0.48}, "structure": {"cell": {"a": 4.907, "b": 7.44, "c": 12.326}, "sites": [["Cu", "4a", 0.0201, 0.1209, 0.4366], ["Ni", "4a", 0.0081, 0.6291, 0.7488], ["Sb", "4a", 0.0458, 0.1275, 0.1331], ["S", "4a", 0.2146, 0.1253, 0.9094], ["S", "4a", 0.223, 0.6296, 0.9075], ["S", "4a", 0.2191, 0.3768, 0.7045]], "relaxed_in": "r²SCAN", "starting_structure": "a calculated one from the Materials Project"}, "ground_state": {"method": "r²SCAN", "program": "dft", "energy_above_hull_meV_per_atom": 0, "magnetic_order": "none"}, "notes_on_the_results": {"notes": ["The undoped crystal's own electrons and holes change the coefficient by 10 μV/K or more up to 10¹⁹ per cm³ at 600 K and up to 10²⁰ at 900 K, and the second set's often at heavier doping and lower temperature too. Those values hang on the gap, and on giving electrons and holes the same relaxation time. r²SCAN usually makes a gap too narrow.", "The bands have a gap of 0.48 eV, against a gap of 0.50 eV without spin–orbit coupling.", "The sums count the calculated bands' states within 1.2 eV of the band edges, with BoltzTraP2's limit on the Fermi function's argument (fd._FD_XMAX) set to 60. For the second set, our script finds the mean squared velocity at each energy in bins of 0.005 meV, on up to eight randomly shifted k-meshes.", "BoltzTraP2 interpolated the bands from 448 k-points that symmetry leaves distinct, and misses further points near the edges by about 1 meV. The crystal's lattice planes lie up to 12.3 Å apart, so each k-point near a band edge was put on a line of 12 across the zone, at right angles to those planes. As a check, the sums were repeated with lines of half as many, and with a Fourier series that is smoother from one line to the next, each time with other random shifts. That changes the given tables of Seebeck coefficients and conductivities by 3% or less, with a coefficient's size taken as at least 86 μV/K and at most 500.", "The undoped values hang on the gap, and the coefficient above all on the assumption that electrons and holes have the same relaxation time. At 600 and 900 K the two sets disagree even in its sign, so the bands alone don't settle it. At 300 K they hold only for a perfect crystal, since a real one's defects can outnumber so few carriers."]}, "run_times": {"this_property": ["r²SCAN+SOC single point with band energies, 3 runs (24 atoms, 40 k-points): from 62 s (bands at 28 k-points) to 3.0 min (bands at 126 k-points) on 16 vCPUs (AMD EPYC), summing to 6.1 min.", "r²SCAN+SOC single point with band energies, 2 runs (24 atoms, 40 k-points, bands at 134 k-points): 9.6 to 10 min each on 16 vCPUs (Intel Xeon).", "BoltzTraP2, band interpolation and Boltzmann transport, 3 runs (24 atoms, 38 bands): from 32 s (448 irreducible k-points) to 37 s (355 irreducible k-points) on 4 vCPUs (AMD EPYC), summing to 1.8 min.", "Together these used 7.1 vCPU-hours."]}}